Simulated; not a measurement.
{"formula": "Na5Tl2O5", "space_group": "C2/m", "property": "relaxed structure and formation energy", "method": {"name": "r²SCAN", "program": "dft", "known_error": "On oxides and halides in our tests, it missed measured formation enthalpies by 0.07 eV per atom and volumes by 1% on average. Its competing phases and elements may have used any of our builds. Put on one zero, their energies agreed within 0.13 meV per atom in nine of ten, but about one magnetic run in fifty ended in another state."}, "notes": ["A learned potential took the relaxation's first steps, and DFT finished it. No distortion of lower symmetry was looked for, except any that an order of spins or orbitals brings, so the crystal may be unstable against one.", "The values with spin–orbit coupling rest on a further run, with no atom moved. All the others leave it out.", "The hull is built from a list of measured and predicted phases of these elements, in the same method. Most of those were relaxed by a learned potential and then loosely by DFT, which in a few left the potential's cell as it was.", "Without spin–orbit coupling, which lowers free atoms of Tl, Pb, Bi and Po, the cohesive energy is too high.", "The states at the Fermi level are averaged over about 0.1 eV.", "A label such as Na1 counts that element's sites, in the structure's order.", "The formation energy is relative to bcc Na, hcp Tl and O₂ molecules.", "Our list of phases has no other structure of this formula, so none was compared."], "structure": {"cell": {"a": 10.986, "b": 3.343, "c": 9.994, "beta": 106.94}, "sites": [["Na", "2a", 0, 0, 0], ["Na", "4i", 0.1595, 0, 0.5609], ["Na", "4i", 0.2408, 0, 0.8717], ["Tl", "4i", 0.4654, 0, 0.7129], ["O", "2d", 0, 0.5, 0.5], ["O", "4i", 0.181, 0, 0.3083], ["O", "4i", 0.3917, 0, 0.0877]], "relaxed_in": "r²SCAN", "before_relaxation": {"source": "a calculated one from the Alexandria database", "space_group": "C2/m", "cell": {"a": 11.195, "b": 3.414, "c": 10.147, "beta": 106.99}, "sites": [["Na", "2a", 0, 0, 0], ["Na", "4i", 0.1579, 0, 0.5593], ["Na", "4i", 0.2395, 0, 0.8724], ["Tl", "4i", 0.4642, 0, 0.7128], ["O", "2d", 0, 0.5, 0.5], ["O", "4i", 0.1795, 0, 0.3094], ["O", "4i", 0.3915, 0, 0.0891]]}}, "values": {"formation_energy_eV_per_atom": -1.206, "energy_above_hull_meV_per_atom": 69, "cohesive_energy_eV_per_atom": 3.19, "band_gap_eV": 0.0, "states_at_fermi_level_per_eV_per_atom": 0.1, "unenhanced_sommerfeld_coefficient_mJ_per_K2_per_mol_of_atoms": 0.23, "density_g_per_cm3": 5.71, "volume_Å3_per_atom": 14.63, "magnetic_order": "none", "formation_energy_with_spin_orbit_eV_per_atom": -1.197, "band_gap_with_spin_orbit_eV": 0.0, "states_at_fermi_level_with_spin_orbit_per_eV_per_atom": 0.1, "dimensions_of_bonding": 3, "is_polar": false, "nearest_neighbours_Å": {"Tl–O": 2.15, "Na–O": 2.31}, "neighbours": {"Na1": "6 O (4 at 2.36 and 2 at 3.14 Å) [NaO₆ octahedron, uneven bonds, angles 83 to 97°]", "Na2": "5 O (2 at 2.37, 2 at 2.50 and 1 at 2.60 Å) [NaO₅ square pyramid]", "Na3": "5 O (1 at 2.31, 2 at 2.33 and 2 at 2.77 Å) [distorted NaO₅ square pyramid]", "Tl": "4 O (1 at 2.15, 1 at 2.27 and 2 at 2.29 Å) [TlO₄ tetrahedron, angles 94 to 126°]", "O1": "2 Tl at 2.27 Å and 4 Na at 2.37 Å", "O2": "2 Tl at 2.29 Å and 6 Na (5 at 2.50 to 2.77 and 1 at 3.14 Å)", "O3": "1 Tl at 2.15 Å and 5 Na (1 at 2.31, 2 at 2.33 and 2 at 2.36 Å)"}, "shortest_distances_of_other_pairs_Å": {"Na–Na": 2.97, "Na–Tl": 3.16, "Tl–Tl": 3.34}, "lowest_mixture_of_other_formulas": [{"formula": "Na5TlO4", "space_group": "Pbca", "share_of_atoms": 0.625, "formation_energy_eV_per_atom": -1.339, "structure_is_from": "the Materials Project"}, {"formula": "NaTlO2", "space_group": "R-3m", "share_of_atoms": 0.25, "formation_energy_eV_per_atom": -1.212, "structure_is_from": "the Materials Project"}, {"formula": "NaTlO", "space_group": "C2/m", "share_of_atoms": 0.125, "formation_energy_eV_per_atom": -1.078, "structure_is_by_analogy": true}], "energy_above_that_mixture_meV_per_atom": 69}, "notes_on_the_results": {"notes": ["Through its 6 O, Na1 shares edges with 8 Na and 4 Tl, and corners with 10 Na (Na–O–Na 131 to 169°). Through its 5 O, Na2 shares edges with 6 Na and 3 Tl, and corners with 9 Na (Na–O–Na 116 to 180°) and 4 Tl. Through its 5 O, Na3 shares edges with 8 Na and 1 Tl, and corners with 6 Na (Na–O–Na 116 to 169°) and 5 Tl. Through its 4 O, Tl shares edges with 6 Na, and corners with 9 Na and 3 Tl (Tl–O–Tl 94 to 180°).", "The relaxed crystal is itself among the listed phases, one from Alexandria.", "No moments survive from a start with parallel spins."]}, "run_times": {"relaxation_and_ground_state": ["The learned potential PET-MAD, first guess at the structure, which DFT may not use (12 atoms): 17 s on 4 vCPUs (Intel Xeon).", "r²SCAN single point, 2 runs (12 atoms): 14 s (225 k-points, light settings) and 15 s (81 k-points, spin-polarised) on 4 vCPUs (Intel Xeon).", "r²SCAN single point, 2 runs (12 atoms): 10 s (540 k-points) and 10 s (225 k-points, spin-polarised, light settings) on 16 vCPUs (Intel Xeon).", "r²SCAN relaxation (12 atoms, 225 k-points, 6 steps): 18 s on 16 vCPUs (Intel Xeon).", "r²SCAN single point with band energies (12 atoms, 288 k-points, bands at 327 k-points): 19 s on 16 vCPUs (Intel Xeon).", "r²SCAN single point with density of states (12 atoms, 135 k-points, 1,080-point k-mesh for the density of states): 10 s on 16 vCPUs (Intel Xeon).", "r²SCAN+SOC single point with density of states (12 atoms, 135 k-points, 1,080-point k-mesh for the density of states): 40 s on 16 vCPUs (Intel Xeon).", "Together these used 32 vCPU-minutes."]}}